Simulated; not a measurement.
{"formula": "Ho2SiO4S", "space_group": "Pbcm", "property": "lattice thermal conductivity", "of": {"temperature_K": 300}, "method": {"name": "the phonons' Boltzmann equation with three-phonon, four-phonon and isotope scattering, and wave-like tunnelling between branches, on forces from r²SCAN", "program": "Our DFT code, phono3py 4.13 and FourPhonon 1.3, with our own scripts for the force constants", "known_error": "In our test of r²SCAN near 300 K on 44 crystals that are bonded in three dimensions, it lay typically 13% above single crystals' measured values and 50% above polycrystals', and one in ten was off by a factor of 2."}, "notes": ["The conductivity is a mean over directions, for the perfect lattice as it is at 0 K, whether or not that survives to this temperature.", "The force constants were fitted to the forces in 46 randomly displaced supercells, with Born charges found by perturbation theory in our DFT code with r²SCAN.", "The strongest bonds set the cubic forces' share, which says little of a loosely held atom.", "The carriers' medians are weighted by the heat that each mode carries, and that of the free path needn't be the product of the other two. These medians follow whichever modes still carry the heat, so more scattering can raise them.", "Branches are counted from the lowest at each wavevector.", "The phonons' mesh has 147 wavevectors, and a listed mode's share of the heat is that of all its equivalent wavevectors together. The modes nearest Γ also stand for the longer waves that the mesh misses, so their shares, and those of the lowest frequencies, depend on the mesh.", "Tunnelling between branches is in the conductivity, and is left out of the shares of the heat and of the medians.", "The 4f levels of Ho, which scatter phonons and hold heat in a real crystal, are left out.", "An element's sites are numbered in the order in which the structure lists them.", "Wavevectors q are in the reciprocal axes of the conventional cell.", "Our tests of these vibrations against measurement had no crystal with a partly filled 4f shell in the core.", "The remaining notes are on the crystal's structure and ground state.", "Ho is calculated as trivalent, with its 4f electrons held in the core, so their moment and levels are left out. Its PAW file is pslibrary's, regenerated with an added f projector that was set by agreement with VASP.", "The gap in r²SCAN is usually too narrow, but the 4f levels that are left out, above all Pr's and Tb's, can really lie inside a wide gap, and make the real one narrower still."], "structure": {"cell": {"a": 6.016, "b": 6.866, "c": 10.594}, "sites": [["Ho", "4c", 0.1129, 0.25, 0], ["Ho", "4d", 0.3482, 0.528, 0.25], ["Si", "4c", 0.6182, 0.25, 0], ["O", "8e", 0.2182, 0.5669, 0.0294], ["O", "8e", 0.455, 0.2395, 0.6224], ["S", "4d", 0.0384, 0.8295, 0.25]], "relaxed_in": "r²SCAN", "starting_structure": "a measured one from the Crystallography Open Database"}, "values": {"conductivity_W_per_m_K": 3.5, "conductivity_by_axis_W_per_m_K": {"a": 2.9, "b": 5.0, "c": 2.6}, "isotopically_pure_conductivity_W_per_m_K": 3.5, "conductivity_in_100_nm_grains_W_per_m_K": 2.7, "conductivity_by_axis_within_one_100_nm_grain_W_per_m_K": {"a": 2.1, "b": 3.8, "c": 2.1}, "frequency_below_which_heat_is_carried_in_100_nm_grains_cm-1": {"50%": 75, "90%": 285}, "percent_of_heat_by_the_lowest_three_branches_in_100_nm_grains": 45, "lattice_thermal_diffusivity_mm2_per_s": 1.5, "isochoric_heat_capacity_MJ_per_m3_K": 2.26, "heat_carriers": {"median_free_path_nm": 20, "median_speed_km_per_s": 2.4, "median_lifetime_ps": 8.8, "percent_of_heat_capacity_that_carries_half_the_heat": 1.0}, "frequency_below_which_heat_is_carried_cm-1": {"50%": 57, "90%": 213}, "percent_of_heat_by_frequency_cm-1": {"0 to 50": 43, "50 to 100": 29, "100 to 150": 13, "150 to 200": 5, "200 to 250": 2, "250 to 300": 2, "300 to 350": 2, "over 350": 5}, "percent_of_heat_by_branch": {"1": 24, "2": 22, "3": 12, "4": 3, "5": 2, "6": 1, "7 to 96": 36}, "modes_that_carry_the_most_heat": [{"branch": 3, "at": "q = (0, 1/7, 0)", "equivalent_wavevectors": 2, "frequency_cm-1": 41, "speed_km_per_s": 5.7, "lifetime_ps": 25, "percent_of_heat": 4.4}, {"branch": 2, "at": "q = (0, 1/7, 0)", "equivalent_wavevectors": 2, "frequency_cm-1": 23, "speed_km_per_s": 3.3, "lifetime_ps": 50, "percent_of_heat": 3.1}, {"branch": 3, "at": "q = (1/7, 1/7, 0)", "equivalent_wavevectors": 4, "frequency_cm-1": 55, "speed_km_per_s": 4.8, "lifetime_ps": 10, "percent_of_heat": 2.7}, {"branch": 2, "at": "q = (1/7, 0, 0)", "equivalent_wavevectors": 2, "frequency_cm-1": 26, "speed_km_per_s": 3.2, "lifetime_ps": 38, "percent_of_heat": 2.6}, {"branch": 1, "at": "q = (0, 1/7, 0)", "equivalent_wavevectors": 2, "frequency_cm-1": 21, "speed_km_per_s": 2.9, "lifetime_ps": 54, "percent_of_heat": 2.5}, {"branch": 1, "at": "q = (0, 1/7, 1/3)", "equivalent_wavevectors": 4, "frequency_cm-1": 37, "speed_km_per_s": 2.9, "lifetime_ps": 20, "percent_of_heat": 2.5}, {"branch": 1, "at": "q = (1/7, 0, 0)", "equivalent_wavevectors": 2, "frequency_cm-1": 22, "speed_km_per_s": 2.7, "lifetime_ps": 49, "percent_of_heat": 2.5}, {"branch": 1, "at": "q = (1/7, 1/7, 0)", "equivalent_wavevectors": 4, "frequency_cm-1": 30, "speed_km_per_s": 2.8, "lifetime_ps": 29, "percent_of_heat": 2.5}], "heat_capacity_weighted_anharmonic_linewidth_percent_of_frequency": 1.9, "cubic_forces_at_classical_thermal_displacements_percent_of_harmonic": 14, "four_phonon_percent_of_heat_carrying_phonons_scattering": 4, "tunnelling_percent_of_conductivity": 9}, "ground_state": {"method": "r²SCAN", "program": "our DFT code", "energy_above_hull_meV_per_atom": 0, "magnetic_order_without_4f_moments": "none"}, "notes_on_the_results": {"notes": ["The conductivity would be 4% higher without four-phonon scattering, and unchanged in the relaxation-time approximation.", "Our own correction for the longest sound waves, which phono3py's mesh samples poorly, gives 13% of the conductivity.", "The grains' walls are taken to scatter every phonon. The conductivity in grains includes 0.33 W/(m K) of tunnelling, which was calculated again with the walls' scattering added to the modes' widths. The values by axis within one grain include tunnelling.", "Tunnelling isn't calculated again for the mean values without four-phonon scattering and with one isotope of each element, but is held at 0.33 W/(m K).", "By the fitted force constants, the lowest optical mode at Γ is 64 cm⁻¹, moving the atoms mostly along b, with 84% of its kinetic energy on Ho (81% on Ho1); and the lowest mode of the waves that double the cell, at q = (0, 0, 1/2), is 45 cm⁻¹, moving the atoms mostly along a, with 78% of its kinetic energy on Ho (41% on Ho2 and 37% on Ho1) and 11% on O. A mode can be low because its atoms are heavy, so these shares needn't show which atom is held most loosely.", "A separate calculation of its harmonic spectrum, by frozen waves, found no imaginary mode at its own wavevectors."]}, "run_times": {"this_property": ["Drawing of randomly displaced supercells: 3 s on 4 vCPUs (AMD EPYC).", "Our DFT code, r²SCAN single point, 50 runs: from 6 s (96 atoms, 2 k-points) to 57 s (160 atoms, 6 k-points) on 16 vCPUs (AMD EPYC), summing to 18 min.", "Our DFT code, r²SCAN DFPT permittivity and Born charges with their ground state (32 atoms, 24 k-points, 192-point k-mesh for the field's response in a reduced basis): 4.0 min on 16 vCPUs (AMD EPYC).", "phono3py and FourPhonon, phonon Boltzmann transport with three-phonon scattering and randomly sampled four-phonon processes, after a fit of force constants to given forces (32 atoms, 147 three-phonon q-points): 9.0 min on 16 vCPUs (AMD EPYC).", "Together these used 8.3 vCPU-hours."]}}